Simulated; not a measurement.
{"formula": "CaY4Si3O13", "space_group": "P6_3", "property": "electric field gradients and quadrupole couplings", "method": {"name": "r²SCAN", "program": "dft", "known_error": "In our tests on 74 crystals, 83 quadrupole couplings of various elements lay typically 10% from the measured ones, and within 25% four times in five, though small ones can be far off."}, "notes": ["The gradients are for atoms at rest. Vzz is the tensor's principal value of largest size. A coupling is the size of eQVzz/h, for the isotope's tabulated quadrupole moment Q (Stone, IAEA, INDC(NDS)-0833, 2021). A site's number counts its element's sites in the structure's order.", "The remaining notes are on the crystal's structure and ground state.", "The gap in r²SCAN is typically 20 to 30% too narrow, by our tests."], "caution": "Some of these results are doubtful; see the notes after them.", "values": {"sites": {"Ca": {"Vzz_1e21_V_per_m2": -3.2, "asymmetry": 0.0, "isotope": "43Ca", "quadrupole_coupling_size_MHz": 3.16, "highest_NQR_line_MHz": 0.676}, "Y1": {"Vzz_1e21_V_per_m2": -10.2, "asymmetry": 0.0}, "Y2": {"Vzz_1e21_V_per_m2": 8.39, "asymmetry": 0.23}, "Si": {"Vzz_1e21_V_per_m2": -1.12, "asymmetry": 0.95}, "O1": {"Vzz_1e21_V_per_m2": -0.126, "asymmetry": 0.0, "Vzz_axis": "along c", "isotope": "17O", "quadrupole_coupling_size_MHz": 0.078, "highest_NQR_line_MHz": 0.023}, "O2": {"Vzz_1e21_V_per_m2": 3.15, "asymmetry": 0.65, "Vzz_axis": "towards a neighbouring Si", "isotope": "17O", "quadrupole_coupling_size_MHz": 1.95, "highest_NQR_line_MHz": 0.547}, "O3": {"Vzz_1e21_V_per_m2": 3.52, "asymmetry": 0.7, "Vzz_axis": "towards a neighbouring Si", "isotope": "17O", "quadrupole_coupling_size_MHz": 2.18, "highest_NQR_line_MHz": 0.605}, "O4": {"Vzz_1e21_V_per_m2": 3.31, "asymmetry": 0.29, "Vzz_axis": "towards a neighbouring Si", "isotope": "17O", "quadrupole_coupling_size_MHz": 2.05, "highest_NQR_line_MHz": 0.605}, "O5": {"Vzz_1e21_V_per_m2": 3.7, "asymmetry": 0.65, "Vzz_axis": "towards a neighbouring Si", "isotope": "17O", "quadrupole_coupling_size_MHz": 2.29, "highest_NQR_line_MHz": 0.642}}}, "structure": {"cell": {"a": 9.346, "c": 6.79}, "sites": [["Ca", "2b", "1/3", "2/3", 0.0006], ["Y", "2b", "1/3", "2/3", 0.4972], ["Y", "6c", 0.0031, 0.7661, 0.2471], ["Si", "6c", 0.0273, 0.6288, 0.7493], ["O", "2a", 0, 0, 0.2445], ["O", "6c", 0.0893, 0.751, 0.558], ["O", "6c", 0.0914, 0.7547, 0.9364], ["O", "6c", 0.1255, 0.5261, 0.7402], ["O", "6c", 0.1705, 0.4865, 0.2561]], "relaxed_in": "r²SCAN", "starting_structure": "a guess, made by putting other elements into another crystal's structure, and relaxing or resizing it with learned potentials"}, "ground_state": {"method": "r²SCAN", "program": "dft", "energy_above_hull_meV_per_atom": 0, "magnetic_order": "none"}, "notes_on_the_results": {"notes": ["By Löwdin's projections, O3's p orbital along the axis of Vzz holds 1.65 electrons, and the two across it 1.74 each on average; O4's p orbital along the axis of Vzz holds 1.65 electrons, and the two across it 1.74 each on average; O5's p orbital along the axis of Vzz holds 1.64 electrons, and the two across it 1.74 each on average. These counts move charge from anions to cations, so they compare only between sites with like neighbours, and to about 0.03 electron. In our tests an imbalance of under 0.2 electron followed the gradient poorly.", "Where the asymmetry is near 1, Vzz's sign and axis say little."]}, "run_times": {"this_property": ["r²SCAN single point with electric field gradients (42 atoms, 96 k-points): 18 s on 16 vCPUs (AMD EPYC).", "r²SCAN single point (42 atoms, 96 k-points): 25 s on 16 vCPUs (AMD EPYC).", "Together these used 11 vCPU-minutes."]}}